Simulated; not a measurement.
{"formula": "ZrSi", "space_group": "Pnma", "property": "surface energy and work function", "of": {"face": "(1 0 0)", "termination": "Zr, with Si at 0.93 Å beneath it as cut"}, "method": {"name": "r²SCAN on a slab", "program": "dft", "known_error": "In our r²SCAN tests, work functions were 0.2 eV too low on average and up to 0.7 (37 faces of 16 crystals), and five elements' mean surface energies within 21% of measurement; compounds' are untested."}, "notes": ["The surface stress is rough: in our test on one face of a metal, it went from 0.8 to 1.9 N/m with the mesh and the thickness.", "The cut breaks 29.7 Zr–Si (2.74 to 2.93 Å) and 19.8 Zr–Zr (3.43 Å) bonds per nm², for the two new faces together.", "The slab is bare and stoichiometric. A learned potential (PET-OMat) chose its cut and starting positions, from which r²SCAN relaxed it. A reconstruction may have been missed, and no other thickness was tried."], "values": {"surface_energy_J_per_m2": 2.46, "work_function_eV": 2.56, "tensile_surface_stress_averaged_over_directions_N_per_m": 0.3, "outer_atoms_move_out_from_slab_middle_A": {"Zr": -0.28}}, "structure": {"cell": {"a": 7.006, "b": 3.793, "c": 5.317}, "sites": [["Zr", "4c", 0.1755, 0.25, 0.125], ["Si", "4c", 0.0427, 0.25, 0.637]], "relaxed_in": "r²SCAN", "starting_structure": "a calculated one from the Materials Project", "slab": {"atoms": 16, "thickness_A": 14.0, "surface_cell": {"a": 3.79, "b": 5.32, "gamma": 90.0}}}, "ground_state": {"method": "r²SCAN", "program": "dft", "energy_above_hull_meV_per_atom": 0, "magnetic_order": "none"}, "run_times": {"this_property": ["The learned potential PET-OMat, first guess at the structure, which DFT may not use (8 atoms): 11 s on 4 vCPUs (Intel Xeon).", "The learned potential PET-OMat, screening and relaxations of candidate slabs, 3 runs (at most 112 atoms): from 22 s (1 face) to 92 s (13 faces) on 16 vCPUs (Intel Xeon), summing to 2.3 min.", "r²SCAN relaxation in a fixed cell, 3 runs (cell with vacuum): from 73 s (16 atoms, 70 k-points, 5 steps) to 2.1 min (32 atoms, 28 k-points, 4 steps) on 16 vCPUs (Intel Xeon), summing to 4.9 min.", "r²SCAN single point, 6 runs: from 10 s (8 atoms, 1,650 k-points) to 34 s (16 atoms, 165 k-points, cell with vacuum) on 16 vCPUs, summing to 2.3 min.", "Together these used 2.5 vCPU-hours.", "These runs were for 3 cuts of its faces together."]}}